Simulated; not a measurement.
{"series": "Ions by the loss of CO from Ru(allyl)ₙ(CO)2, in the gas", "what_changes": "the number of allyl ligands, n", "about": "These values are gathered from the members' own records, and the series may have further members that aren't given here. A pair of members is compared in the methods that have both. The methods disagree on it if two put it in opposite orders, each by more than any stated margin, and it's otherwise too close to tell if one is within that margin. Signs are counted likewise. A percentage is null where the mean size is within the margin. Agreement between methods doesn't show that they're right.", "quantities": [{"quantity": "the threshold at 0 K of dissociative ionisation, in eV", "methods_and_checks": ["A threshold is the least energy that an electron has to bring for the parts at rest, with no barrier or resonance calculated, and a negative one means that the step gives out energy. Single points in PySCF, in a triple-zeta basis with diffuse functions (quadruple zeta for CCSD(T)), on ωB97X-D3(BJ) structures, with a shared spin–orbit shift and, unless the value is vertical, zero-point energy. A member may never have been made. Each ion has the lowest form that any start reached. Other isomers weren't searched for, and may lie lower. The check that follows covers only the members that are marked as within it. On 16 measured thresholds of dissociative ionisation (of halomethanes, three hydrides and three carbonyls), ωB97M-V is off by a mean of 0.25 eV (2.1%), which passes the limit of 3% that was set beforehand, as do its trends."], "members": [{"member": "e⁻ + Ru(CO)2 → Ru(CO)⁺ + CO + 2 e⁻", "note": "ωB97M-V is 0.51 eV from CCSD(T) for this value, so the main value is unsure. CCSD(T) is unsure, since its triples move it by 0.88 eV for this value.", "ωB97M-V": 8.92, "PBE0-D3(BJ)": 9.44, "r²SCAN-D4": 9.86, "B2GP-PLYP-D3(BJ)": 9.77, "CCSD(T)": 9.43}, {"member": "e⁻ + Ru(allyl)(CO)2 → Ru(allyl)(CO)⁺ + CO + 2 e⁻", "ωB97M-V": 8.87, "PBE0-D3(BJ)": 9.19, "r²SCAN-D4": 9.32, "B2GP-PLYP-D3(BJ)": 9.12, "CCSD(T)": 8.93}, {"member": "e⁻ + Ru(allyl)2(CO)2 → Ru(allyl)2(CO)⁺ + CO + 2 e⁻", "ωB97M-V": 8.27, "PBE0-D3(BJ)": 8.54, "r²SCAN-D4": 8.71, "B2GP-PLYP-D3(BJ)": 8.74}], "agreement": {"margin": 0.05, "all methods": {"on_each_member's_sign": {"agree": 3, "disagree": 0}, "on_each_pair's_order": {"agree": 2, "disagree": 0, "too_close_to_tell": 1}}, "PBE0-D3(BJ) against ωB97M-V": {"on_each_member's_sign": {"agree": 3, "disagree": 0}, "on_each_pair's_order": {"agree": 2, "disagree": 0, "too_close_to_tell": 1}, "mean_difference": 0.37, "mean_absolute_difference_as_percent_of_the_mean_size": 4.3, "mean_absolute_difference_in_changes_between_members_as_percent_of_their_mean_size": 38.5}, "r²SCAN-D4 against ωB97M-V": {"on_each_member's_sign": {"agree": 3, "disagree": 0}, "on_each_pair's_order": {"agree": 2, "disagree": 0, "too_close_to_tell": 1}, "mean_difference": 0.61, "mean_absolute_difference_as_percent_of_the_mean_size": 7.0, "mean_absolute_difference_in_changes_between_members_as_percent_of_their_mean_size": 76.9}, "B2GP-PLYP-D3(BJ) against ωB97M-V": {"on_each_member's_sign": {"agree": 3, "disagree": 0}, "on_each_pair's_order": {"agree": 2, "disagree": 0, "too_close_to_tell": 1}, "mean_difference": 0.523, "mean_absolute_difference_as_percent_of_the_mean_size": 6.0, "mean_absolute_difference_in_changes_between_members_as_percent_of_their_mean_size": 92.3}, "CCSD(T) against ωB97M-V": {"on_each_member's_sign": {"agree": 2, "disagree": 0}, "on_each_pair's_order": {"agree": 0, "disagree": 0, "too_close_to_tell": 1}, "mean_difference": 0.285, "mean_absolute_difference_as_percent_of_the_mean_size": 3.2, "mean_absolute_difference_in_changes_between_members_as_percent_of_their_mean_size": 900.0}}}, {"quantity": "the threshold at 0 K of dissociative attachment, with the electron on what remains, in eV", "methods_and_checks": ["A threshold is the least energy that an electron has to bring for the parts at rest, with no barrier or resonance calculated, and a negative one means that the step gives out energy. Single points in PySCF, in a triple-zeta basis with diffuse functions (quadruple zeta for CCSD(T)), on ωB97X-D3(BJ) structures, with a shared spin–orbit shift and, unless the value is vertical, zero-point energy. A member may never have been made. Each ion has the lowest form that any start reached. Other isomers weren't searched for, and may lie lower. Thresholds of attachment aren't checked against measurements."], "members": [{"member": "e⁻ + Ru(CO)2 → Ru(CO)⁻ + CO", "note": "In the reference determinant of CCSD(T), Ru(CO)⁻ is a mixture of spins (⟨S²⟩ is 1.14, against 0.75 for a pure doublet), which makes CCSD(T) and B2GP-PLYP-D3(BJ) less sure.", "ωB97M-V": 0.61, "PBE0-D3(BJ)": 0.82, "r²SCAN-D4": 0.86, "B2GP-PLYP-D3(BJ)": 1.01, "CCSD(T)": 0.57}, {"member": "e⁻ + Ru(allyl)(CO)2 → Ru(allyl)(CO)⁻ + CO", "note": "The triplet of Ru(allyl)(CO)⁻ lies too close to its singlet to be sure of its spin.", "ωB97M-V": 1.08, "PBE0-D3(BJ)": 1.24, "r²SCAN-D4": 1.23, "B2GP-PLYP-D3(BJ)": 0.74, "CCSD(T)": 0.75}, {"member": "e⁻ + Ru(allyl)2(CO)2 → Ru(allyl)2(CO)⁻ + CO", "ωB97M-V": 0.72, "PBE0-D3(BJ)": 0.88, "r²SCAN-D4": 0.85, "B2GP-PLYP-D3(BJ)": 0.8}], "agreement": {"margin": 0.05, "all methods": {"on_each_member's_sign": {"agree": 3, "disagree": 0}, "on_each_pair's_order": {"agree": 0, "disagree": 3}}, "PBE0-D3(BJ) against ωB97M-V": {"on_each_member's_sign": {"agree": 3, "disagree": 0}, "on_each_pair's_order": {"agree": 3, "disagree": 0}, "mean_difference": 0.177, "mean_absolute_difference_as_percent_of_the_mean_size": 22.0, "mean_absolute_difference_in_changes_between_members_as_percent_of_their_mean_size": 10.6}, "r²SCAN-D4 against ωB97M-V": {"on_each_member's_sign": {"agree": 3, "disagree": 0}, "on_each_pair's_order": {"agree": 2, "disagree": 0, "too_close_to_tell": 1}, "mean_difference": 0.177, "mean_absolute_difference_as_percent_of_the_mean_size": 22.0, "mean_absolute_difference_in_changes_between_members_as_percent_of_their_mean_size": 25.5}, "B2GP-PLYP-D3(BJ) against ωB97M-V": {"on_each_member's_sign": {"agree": 3, "disagree": 0}, "on_each_pair's_order": {"agree": 0, "disagree": 3}, "mean_difference": 0.0467, "mean_absolute_difference_as_percent_of_the_mean_size": 34.0, "mean_absolute_difference_in_changes_between_members_as_percent_of_their_mean_size": 157.4}, "CCSD(T) against ωB97M-V": {"on_each_member's_sign": {"agree": 2, "disagree": 0}, "on_each_pair's_order": {"agree": 1, "disagree": 0}, "mean_difference": -0.185, "mean_absolute_difference_as_percent_of_the_mean_size": 21.9, "mean_absolute_difference_in_changes_between_members_as_percent_of_their_mean_size": 61.7}}}]}